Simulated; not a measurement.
{"capacitor": "A film of wurtzite AlN (0001), 8 cation planes thick, at the polar bulk's lattice, between Si-ended CoSi₂(001) electrodes", "model": "It's a periodic stack at 0 K, which starts as one domain with abrupt, coherent interfaces, though the search may move their outermost anions. One slab of the electrode joins the film's top to the next image's bottom, which shorts the capacitor. The cell's area is 41.6 Å², each plane has 5 of the film's cations, and the electrodes are strained onto it. Unless a change is named, the film starts stoichiometric, in whole bilayers. Polarisation is counted from the flat, layered form's, so it points to the metal-polar face.", "method": "Plane-wave PAW DFT in VASP 6.6.1 at 520 eV, with 4 irreducible k-points, Gaussian smearing of 0.15 eV and no spin. For each face the learned potential PET-MAD proposed structures, from a basin-hopping search of the registry and the outermost atoms' places, at one orientation of the electrode. Where it found several low ones, they were ranked by three DFT steps each, in a film of 6 cation planes whose middle was held as in the bulk. The whole stack's atoms and its third cell vector were then relaxed in r²SCAN+rVV10, with PET-MAD proposing the steps. Every other method is a single point on that structure. A barrier is the distance from the Fermi level to the film's band edge, extrapolated to its outermost cations along the straight line of the electrostatic potential at its middle's atoms, whose slope is the field. In a polar (001) fluorite that line is fitted with a tail from each face, which falls to 31% a plane, so its field is the one that the middle would have without the faces' distortions. r²SCAN+rVV10's edges are those of a crystal that repeats the film's middle, on a Γ-centred mesh and without spin–orbit coupling. Each other method's edges are those, moved by its difference from r²SCAN+rVV10 in the bulk. r²SCAN+rVV10, PBEsol, LDA and RPBE, whose gaps are too small, are each self-consistent in the whole stack. The values with HSE06's edges keep r²SCAN+rVV10's potential and Fermi level in the stack. The polarisation is the Berry phase of the crystal that repeats the middle, and the displacement field adds the electrons' response to the film's field, by PBEsol's optical permittivity. A layer's offset is null where it lacks a fifth or more of the bulk's anions. A contact is a pair within 1.2 times the sum of its covalent radii, and isn't a bond where anions lie between two metals.", "known_errors": "These ideal interfaces miss our marks against measured ones, which are rough, oxidised and full of defects. Our 52 barriers with HSE06's edges are a mean of 0.6 eV (28%) off, counting three that we couldn't calculate as wholly wrong, and their changes between electrodes 0.47 eV (94%), with 71% of signs right. In GaN the Fermi level always came out too near the valence band, by up to 1.2 eV. In our own tests, HSE06 in the whole stack differed from its edges alone by a mean of 0.15 eV, and by up to 0.7 (25%). An electrode twice as thick moved two stacks' barriers by up to 0.07 eV (3%), and Quantum ESPRESSO matched VASP's PBEsol barriers to a mean of 0.01 eV (under 1%). The barriers' changes on switching also miss our mark. Eight are a mean of 0.7 eV (130%) from measured ones, which is worse than guessing no change. SrRuO₃'s screening length on BaTiO₃ is 2.1 and 3.4 times two measured ones. An electrode twice as thick moved two stacks' changes by 0.05 eV (14 and 10%). Faces of nearly the same energy can have very different barriers, and the search can miss a lower one. Between HfO₂, Hf₀.₅Zr₀.₅O₂ and ZrO₂ on one electrode, beyond the usual shift between those films, 30% of the barriers differed by over 0.25 eV (14% of their mean), and the worst by 2.5 eV, which can reverse the change on switching. So such a difference may come from the face that was found, and not from the film or electrode.", "numerical_checks": "The relaxation took 4 DFT points, and left a largest force of 0.021 eV/Å. A single point with spin ended with no moment over 0.05 µB. A finer k-mesh moves PBEsol's barriers by up to 0.010 eV (0.2% of its gap), and the voltage across the film from 1.067 to 1.072 V (by 0%).", "the_film's_bulk": {"lattice": "stress-free", "atoms_in_its_cell": 4, "that_cell's_r²SCAN+rVV10_edges_A": [3.101, 3.101, 4.968], "angles_deg": [90.0, 90.0, 120.0], "gaps_eV": {"r²SCAN+rVV10": 4.93, "PBEsol": 4.22, "LDA": 4.32, "RPBE": 4.34, "TASK": 6.01, "HSE06": 5.67}, "the_polar_phase's_r²SCAN+rVV10_polarisation_across_the_film_uC_per_cm2": 135.2, "its_PBEsol_optical_permittivity": 4.7}, "the_electrodes": {"crystal": "fluorite-type CoSi₂", "face": "Si-ended CoSi₂(001)", "r²SCAN+rVV10_bulk_a_b_c_A": [5.307, 5.307, 5.307], "principal_strains_to_fit_the_film_percent": [1.2, -2.6], "atomic_planes": 7, "atoms_in_its_first_plane": {"Si": 6}}, "on_switching": {"about": "The downward state is the upward one inverted. Each polarity has its own lowest interfaces, so these include any change in their bonding or registry, which a real electrode may not follow. The effective screening length is ε₀ times the barrier's change over the displacement field's, and is negative where that bonding outweighs the imperfect screening.", "either_electrode": {"electron_barrier_with_the_polarisation_pointing_away_less_towards_it_eV": {"r²SCAN+rVV10": -1.18, "PBEsol": -1.07, "LDA": -1.05, "RPBE": -1.1, "the_methods_agree_in_sign": "yes", "PBEsol_on_a_finer_k-mesh": -1.07}, "r²SCAN+rVV10_effective_screening_length_A": -0.037}}, "polarised_upwards": {"outcome": "It stays polar, with 102% of the bulk's polarisation across its middle.", "between_the_outermost_cation_planes_A": 17.47, "barriers_at_the_bottom_and_top_eV": {"HSE06's edges on r²SCAN+rVV10's line-up": {"for_electrons": [1.61, 2.79], "for_holes": [4.08, 2.9]}, "r²SCAN+rVV10": {"for_electrons": [1.52, 2.7], "for_holes": [3.43, 2.25]}, "PBEsol": {"for_electrons": [1.15, 2.21], "for_holes": [3.1, 2.03]}, "LDA": {"for_electrons": [1.23, 2.28], "for_holes": [3.12, 2.07]}, "RPBE": {"for_electrons": [1.23, 2.33], "for_holes": [3.14, 2.04]}, "PBEsol_on_a_finer_k-mesh": {"for_electrons": [1.14, 2.21], "for_holes": [3.11, 2.04]}}, "upward_field_in_the_film_MV_per_cm": {"r²SCAN+rVV10": 6.7, "PBEsol": 6.1, "LDA": 6.0, "RPBE": 6.3}, "r²SCAN+rVV10_in_the_middle": {"upward_polarisation_of_its_structure_at_no_field_uC_per_cm2": 138.3, "upward_displacement_field_uC_per_cm2": 141.1, "strain_across_the_film_percent": 0.3}, "r²SCAN+rVV10_cation_planes_from_the_bottom": {"height_A": [0.0, 2.5, 4.99, 7.48, 9.97, 12.46, 14.95, 17.47], "cations'_offset_above_their_layer's_anions_A": [0.59, 0.61, 0.6, 0.61, 0.61, 0.6, 0.61, 0.62], "that_offset_in_the_bulk_A": [0.59, 0.59, 0.59, 0.59, 0.59, 0.59, 0.59, 0.59], "states_at_the_Fermi_level_per_eV_and_cation": [0.0018, 0.00015, 1.5e-05, 4.8e-06, 1.7e-05, 0.00025, 0.0032, 0.014], "cations'_mean_Bader_charge_e": [2.4, 2.4, 2.4, 2.4, 2.4, 2.4, 2.4, 2.3]}, "r²SCAN+rVV10_interfaces": {"bottom": {"outermost_cations_to_the_electrode's_first_plane_A": 2.53, "that_plane's_buckling_A": 0.61, "outermost_non-metals'_heights_beyond_those_cations_A": {"N": [0.55, 0.56, 0.59, 0.6, 0.67]}, "contacts_from_the_film_to_the_electrode": [{"pair": "N–Si", "per_nm2": 12.0, "shortest_and_mean_A": [1.86, 1.9]}], "Bader_charge_of_the_electrode's_nearer_half_e_per_nm2": 6.43, "outermost_non-metals'_mean_Bader_charges_e": {"N": -2.37}, "search": "PET-MAD relaxed 192 structures, and DFT tried 4. In J/m² over the chosen one they had 0.00, 0.03, 0.23, 0.19 in r²SCAN+rVV10, roughly, and 0.00, 0.11, 0.15, 0.19 on PET-MAD."}, "top": {"outermost_cations_to_the_electrode's_first_plane_A": 2.48, "that_plane's_buckling_A": 0.1, "outermost_non-metals'_heights_beyond_those_cations_A": {"N": [-0.66, -0.66, -0.63, -0.59, -0.58]}, "contacts_from_the_film_to_the_electrode": [{"pair": "Al–Si", "per_nm2": 12.0, "shortest_and_mean_A": [2.51, 2.58]}], "Bader_charge_of_the_electrode's_nearer_half_e_per_nm2": -5.68, "outermost_non-metals'_mean_Bader_charges_e": {"N": -2.4}, "search": "Of 192 structures relaxed on PET-MAD, no other was distinct and low enough to try in DFT."}}, "r²SCAN+rVV10_structure": {"formula": "N40Al40Si24Co9", "cell_A": [[0.0, 5.371, 0.0], [-7.752, 2.685, 0.0], [-3.347, 0.142, 30.473]], "only_these_atoms_are_printed": "those from 0.7 Å inside the outermost cations' planes to 3.7 Å outside", "atoms_x_y_z_A": "Co -5.39 2.27 -3.54; Si -1.56 3.63 -2.98; Si -1.38 0.73 -2.51; Si -3.78 3.48 -2.46; Si -7.05 6.48 -2.45; Si -6.31 3.93 -2.40; Si -4.59 5.94 -2.38; N -1.54 0.87 -0.67; N -7.62 6.30 -0.60; N -3.23 3.57 -0.59; N -6.25 3.62 -0.56; N -4.60 6.24 -0.55; Al -1.55 2.70 -0.15; Al -3.08 5.35 0.01; Al 0.00 0.01 0.02; Al -4.71 2.66 0.04; Al -6.16 5.37 0.08; N -1.53 2.69 16.80; N -3.12 5.37 16.81; N -6.20 5.35 16.84; N -4.63 2.69 16.88; N -0.02 5.37 16.88; Al -1.59 0.92 17.45; Al -3.05 3.61 17.45; Al -4.66 6.25 17.45; Al -7.74 6.25 17.46; Al -6.20 3.58 17.52; Si -2.36 3.81 19.90; Si -2.27 1.12 19.91; Si -4.91 6.41 19.94; Si -7.48 6.41 19.95; Si -7.45 3.84 19.99; Si -4.94 3.83 20.00"}}, "notes_on_the_results": {"doubts": ["In this stack, the bottom electrode's plane 1, counted from the film, rearranged, with atoms 0.4 Å (rms) from its crystal's sites."]}, "run_times": ["r²SCAN+rVV10 relaxation of the film's bulk crystal in VASP (4 atoms): 126 s on 32 vCPUs (AMD EPYC).", "r²SCAN+rVV10, PBEsol, LDA, RPBE, TASK band edges of the film's bulk crystal in VASP (4 atoms): 22 s on 32 vCPUs (AMD EPYC).", "HSE06 band edges of the film's bulk crystal in VASP (4 atoms): 49 s on 32 vCPUs (AMD EPYC).", "r²SCAN+rVV10 Berry phases and PBEsol optical permittivity of the film's bulk crystal in VASP (4 atoms): 206 s on 32 vCPUs (Intel Xeon).", "r²SCAN+rVV10 relaxation of an electrode's bulk crystal in VASP (12 atoms): 708 s on 16 vCPUs (AMD EPYC).", "search for an interface's structure with the learned potential PET-MAD, 2 runs (73 atoms): 264 to 576 s each on 32 vCPUs (Intel Xeon).", "first relaxation of a capacitor with the learned potential PET-MAD, 5 runs (93 to 113 atoms): 12 to 16 s each on 8 vCPUs (AMD EPYC, Intel Xeon).", "r²SCAN+rVV10 relaxation of a capacitor in VASP, with steps from PET-MAD, 5 runs (93 to 113 atoms): 638 to 963 s each on 32 vCPUs (AMD EPYC).", "r²SCAN+rVV10 single point of a capacitor in VASP, with Bader charges by critic2 (113 atoms): 491 s on 32 vCPUs (AMD EPYC).", "PBEsol, LDA, RPBE single points of a capacitor in VASP (113 atoms): 387 s on 32 vCPUs (AMD EPYC).", "PBEsol single point of a capacitor in VASP (113 atoms): 481 s on 32 vCPUs (AMD EPYC).", "r²SCAN+rVV10 single point of a capacitor with spin in VASP (113 atoms): 859 s on 32 vCPUs (AMD EPYC).", "single points of a capacitor in VASP, with no result: 609 s on 32 vCPUs (AMD EPYC).", "r²SCAN+rVV10 band edges and Berry phase of a crystal that repeats the film's middle in VASP (4 atoms): 33 s on 32 vCPUs (AMD EPYC)."]}